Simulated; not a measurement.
{"material": "KTaO₃/KNbO₃ on CaSnO₃(001)", "family": "junctions of perovskite oxides", "design": {"substrate": "CaSnO3", "face": "001", "first": "KTaO3", "second": "KNbO3"}, "junction": "KTaO₃/KNbO₃ on CaSnO₃(001)", "structure": "perovskite", "substrate": "CaSnO₃", "face": "(001)", "method": {"program": "dft", "version": "0.2.0 for most permittivities and relaxations of superlattices", "settings": "PAW at 520 eV. Each layer is relaxed in r²SCAN as a strained bulk crystal. Its band edges are those of a dielectric-dependent hybrid, which is PBE0 with its share of exact exchange set once to the inverse of the layer's electronic permittivity in r²SCAN. r²SCAN adds the shifts from a finer k-mesh and from spin–orbit coupling. The potentials at the atoms of an r²SCAN superlattice line up the two layers, whose middles are held while the interfaces relax, and the barriers are the mean of its two interfaces'."}, "check_against_measurements": {"summary": "The barrier for holes was compared with five measured junctions (Schafranek et al., 2011; Treske et al., 2015; Baniecki et al., 2017; Kim et al., 2019; Hoffmann et al., 2026), which are too few for a verdict. Two of the five are photoemission values that their authors think 0.3 and 0.4 eV too small, and two more junctions were left out since laboratories disagree. Its mean error was 0.58 eV in a value, more than the measured values' mean size of 0.34 eV, and 0.43 eV in a change between two junctions, which beats predicting no change (0.73 eV) only through one of the five. Two barriers calculated as 1.1 eV were measured as 0.16 and 0.30 eV, and one calculated as −0.54 eV as 0.15 eV. HSE06, which hadn't been chosen beforehand, did better on the same five, with 0.37 eV in a value and 0.16 eV in a change. The barrier for electrons did worse than predicting no change, with a mean error of 1.2 eV on six junctions, whose values were derived from valence offsets and gaps, or from tunnelling fits that their authors call underestimates (Kim et al., 2017 and 2019; Cho et al., 2021). Alloys and the gaps are unchecked.", "properties": {"barrier for holes": {"bar": "missed, with too few cases, an error in a change of 0.43 eV, against a bar of 0.35 and 0.73 for predicting no change, and an error in a value of 0.58 eV, against a bar of 0.17", "least_change_taken_as_resolved": "0.75 eV"}}, "failed": {"barrier for electrons": "an error in a change of 0.83 eV, against a bar of 0.13 and 0.27 for predicting no change"}}, "warnings": "An alloy is one small ordered cell, the interfaces are undoped, and the atoms don't vibrate. Whether a layer could be grown, or would relax its strain, separate or take another structure, is untested. Each bulk layer keeps a centre of inversion, so a ferroelectric is calculated unpolarised. The superlattice's free planes can polarise. In five junctions with a titanate, barring their moves in the plane changed the r²SCAN line-up by up to 0.05 eV. Relaxed in the DFT code's r²SCAN, eleven alloys' lattice constants lay from 0.1% below to 0.8% above the interpolated ones, so an alloy's strains can be out by that much. Two B cations in equal amounts are in rock-salt order, whose gap may be far from a random alloy's. The layers share an AO plane at one interface and a BO₂ plane at the other, and the barriers are the mean of the two. Those planes leave no charge even where the cations' valences differ, so any electron gas is left out.", "definitions": "The barrier for electrons is the second layer's conduction edge less the first's, and that for holes is the first's valence edge less the second's. Of the four methods, the last is the result, and the only one that the check against measurements speaks of. The substrate only sets the lattice in the plane. Strain is positive under tension, against a lattice that in an alloy is interpolated linearly between calculated ones.", "barriers_from_the_first_layer_into_the_second_eV": {"r²SCAN": {"electrons": -0.641, "holes": -0.035}, "HSE06": {"electrons": -0.713, "holes": -0.032}, "dielectric-dependent hybrid": {"electrons": -0.777, "holes": -0.2}, "that hybrid with spin–orbit coupling": {"electrons": -0.67, "holes": -0.205}}, "calculated_alignment": "straddling (type I)", "layers": [{"material": "KTaO₃", "is_an_ordered_model_of_an_alloy": false, "strains_along_the_cell_vectors_in_the_plane_percent": [-0.89, -0.89], "principal_strains_in_the_plane_percent": [-0.89, -0.89], "strain_along_the_growth_percent": 0.32, "mean_bonds_A": {"Ta–O": 1.985}, "mean_B_O_B_angles_degrees": {"in the plane": 179.9, "across the plane": 179.9}, "electronic_permittivity_r2scan": 4.89, "share_of_exact_exchange": 0.205, "orbitals_of_the_edges_r2scan": {"valence": {"O 2p": 1.0}, "conduction": {"Ta 5d": 1.0}}, "gap_eV": {"r²SCAN": 2.651, "HSE06": 3.606, "dielectric-dependent hybrid": 3.957, "that hybrid with spin–orbit coupling": 3.811}, "structure_before_relaxing_A": {"symbols": ["O", "O", "O", "O", "O", "O", "O", "O", "O", "O", "O", "O", "Ta", "Ta", "Ta", "Ta", "K", "K", "K", "K"], "cell": [[5.593, 0.0, 0.0], [0.0, 5.593, 0.0], [0.0, 0.0, 8.022727]], "positions": [[1.258425, 1.538075, -0.200578], [4.054925, 1.258425, 0.200578], [1.538075, 4.334575, -0.200578], [4.334575, 4.054925, 0.200578], [0.279636, 0.0, 2.005682], [2.516864, 2.7965, 2.005682], [1.258425, 1.538075, 4.211942], [4.054925, 1.258425, 3.810785], [1.538075, 4.334575, 4.211942], [4.334575, 4.054925, 3.810785], [-0.279636, 0.0, 6.017045], [3.076136, 2.7965, 6.017045], [0.0, 0.0, 0.0], [2.7965, 2.7965, 0.0], [0.0, 0.0, 4.011364], [2.7965, 2.7965, 4.011364], [2.7965, 0.0, 2.005682], [0.0, 2.7965, 2.005682], [2.7965, 0.0, 6.017045], [0.0, 2.7965, 6.017045]]}, "structure_after_relaxing_A": {"symbols": ["O", "O", "O", "O", "O", "O", "O", "O", "O", "O", "O", "O", "Ta", "Ta", "Ta", "Ta", "K", "K", "K", "K"], "cell": [[5.593, 0.0, 0.0], [0.0, 5.593, 0.0], [0.0, 0.0, 8.005822]], "positions": [[1.397647, 1.398846, 8.005087], [4.194147, 1.397654, 0.000735], [1.398853, 4.195346, 8.005087], [4.195353, 4.194154, 0.000735], [0.000915, 0.000107, 2.001455], [2.795585, 2.796607, 2.001455], [1.397647, 1.398846, 4.003646], [4.194147, 1.397654, 4.002176], [1.398853, 4.195346, 4.003646], [4.195353, 4.194154, 4.002176], [5.592085, -0.000107, 6.004366], [2.797415, 2.796393, 6.004366], [0.0, -0.0, 0.0], [2.7965, 2.7965, 0.0], [-0.0, -0.0, 4.002911], [2.7965, 2.7965, 4.002911], [2.796553, -3e-06, 2.001455], [-5.3e-05, 2.796497, 2.001455], [2.796447, 3e-06, 6.004366], [5.3e-05, 2.796503, 6.004366]]}}, {"material": "KNbO₃", "is_an_ordered_model_of_an_alloy": false, "strains_along_the_cell_vectors_in_the_plane_percent": [-1.04, -1.04], "principal_strains_in_the_plane_percent": [-1.04, -1.04], "strain_along_the_growth_percent": 0.4, "mean_bonds_A": {"Nb–O": 1.987}, "mean_B_O_B_angles_degrees": {"in the plane": 179.9, "across the plane": 179.9}, "electronic_permittivity_r2scan": 5.68, "share_of_exact_exchange": 0.176, "orbitals_of_the_edges_r2scan": {"valence": {"O 2p": 1.0}, "conduction": {"Nb 4d": 1.0}}, "gap_eV": {"r²SCAN": 1.974, "HSE06": 2.861, "dielectric-dependent hybrid": 2.98, "that hybrid with spin–orbit coupling": 2.936}, "structure_before_relaxing_A": {"symbols": ["O", "O", "O", "O", "O", "O", "O", "O", "O", "O", "O", "O", "Nb", "Nb", "Nb", "Nb", "K", "K", "K", "K"], "cell": [[5.593, 0.0, 0.0], [0.0, 5.593, 0.0], [0.0, 0.0, 8.042478]], "positions": [[1.258425, 1.538075, -0.201091], [4.054925, 1.258425, 0.201091], [1.538075, 4.334575, -0.201091], [4.334575, 4.054925, 0.201091], [0.27961, 0.0, 2.010619], [2.51689, 2.7965, 2.010619], [1.258425, 1.538075, 4.222329], [4.054925, 1.258425, 3.820148], [1.538075, 4.334575, 4.222329], [4.334575, 4.054925, 3.820148], [-0.27961, 0.0, 6.031858], [3.07611, 2.7965, 6.031858], [0.0, 0.0, 0.0], [2.7965, 2.7965, 0.0], [0.0, 0.0, 4.021239], [2.7965, 2.7965, 4.021239], [2.7965, 0.0, 2.010619], [0.0, 2.7965, 2.010619], [2.7965, 0.0, 6.031858], [0.0, 2.7965, 6.031858]]}, "structure_after_relaxing_A": {"symbols": ["O", "O", "O", "O", "O", "O", "O", "O", "O", "O", "O", "O", "Nb", "Nb", "Nb", "Nb", "K", "K", "K", "K"], "cell": [[5.593, 0.0, 0.0], [0.0, 5.593, 0.0], [0.0, 0.0, 8.02425]], "positions": [[1.397485, 1.399005, 8.02342], [4.193985, 1.397495, 0.00083], [1.399015, 4.195505, 8.02342], [4.195515, 4.193995, 0.00083], [0.000961, 0.000117, 2.006062], [2.795539, 2.796617, 2.006062], [1.397485, 1.399005, 4.012955], [4.193985, 1.397495, 4.011295], [1.399015, 4.195505, 4.012955], [4.195515, 4.193995, 4.011295], [5.592039, -0.000117, 6.018187], [2.797461, 2.796383, 6.018187], [0.0, -0.0, 0.0], [2.7965, 2.7965, 0.0], [0.0, -0.0, 4.012125], [2.7965, 2.7965, 4.012125], [2.796457, -3.9e-05, 2.006062], [4.3e-05, 2.796461, 2.006062], [2.796543, 3.9e-05, 6.018187], [-4.3e-05, 2.796539, 6.018187]]}}], "superlattice": {"thicknesses_A": {"KNbO₃": 22.1, "KTaO₃": 26.0}, "atoms_held": [1, 3, 6, 8, 11, 14, 17, 20, 23, 26, 29, 31, 34, 36, 39, 42, 45, 48, 51, 53, 56, 59, 63, 66, 70, 73, 76, 79, 82, 85, 89, 92, 95, 98, 102, 105, 108, 111, 115, 118], "structure_before_relaxing_A": {"symbols": ["O", "O", "O", "O", "O", "O", "O", "O", "O", "O", "O", "O", "O", "O", "O", "O", "O", "O", "O", "O", "O", "O", "O", "O", "O", "O", "O", "O", "O", "O", "O", "O", "O", "Nb", "Nb", "Nb", "Nb", "Nb", "Nb", "Nb", "Nb", "Nb", "Nb", "Nb", "K", "K", "K", "K", "K", "K", "K", "K", "K", "K", "K", "O", "O", "O", "O", "O", "O", "O", "O", "O", "O", "O", "O", "O", "O", "O", "O", "O", "O", "O", "O", "O", "O", "O", "O", "O", "O", "O", "O", "O", "O", "O", "O", "O", "O", "O", "O", "O", "O", "O", "Ta", "Ta", "Ta", "Ta", "Ta", "Ta", "Ta", "Ta", "Ta", "Ta", "Ta", "Ta", "Ta", "K", "K", "K", "K", "K", "K", "K", "K", "K", "K", "K", "K", "K"], "cell": [[5.593, 0.0, 0.0], [0.0, 5.593, 0.0], [0.0, 0.0, 48.085609]], "positions": [[1.397485, 1.399005, 48.084779], [1.397485, 1.399005, 8.02342], [1.397485, 1.399005, 16.04767], [4.193985, 1.397495, 8.02508], [4.193985, 1.397495, 16.04933], [1.399015, 4.195505, 48.084779], [1.399015, 4.195505, 8.02342], [1.399015, 4.195505, 16.04767], [4.195515, 4.193995, 8.02508], [4.195515, 4.193995, 16.04933], [0.000961, 0.000117, 2.006062], [0.000961, 0.000117, 10.030312], [0.000961, 0.000117, 18.054562], [2.795539, 2.796617, 2.006062], [2.795539, 2.796617, 10.030312], [2.795539, 2.796617, 18.054562], [1.397485, 1.399005, 4.012955], [1.397485, 1.399005, 12.037205], [1.397485, 1.399005, 20.061455], [4.193985, 1.397495, 4.011295], [4.193985, 1.397495, 12.035545], [4.193985, 1.397495, 20.059795], [1.399015, 4.195505, 4.012955], [1.399015, 4.195505, 12.037205], [1.399015, 4.195505, 20.061455], [4.195515, 4.193995, 4.011295], [4.195515, 4.193995, 12.035545], [4.195515, 4.193995, 20.059795], [5.592039, 5.592883, 6.018187], [5.592039, 5.592883, 14.042437], [2.797461, 2.796383, 6.018187], [2.797461, 2.796383, 14.042437], [2.797461, 2.796383, 22.066687], [-0.0, -0.0, 0.0], [-0.0, -0.0, 8.02425], [-0.0, -0.0, 16.0485], [2.7965, 2.7965, 8.02425], [2.7965, 2.7965, 16.0485], [-0.0, -0.0, 4.012125], [-0.0, -0.0, 12.036375], [-0.0, -0.0, 20.060625], [2.7965, 2.7965, 4.012125], [2.7965, 2.7965, 12.036375], [2.7965, 2.7965, 20.060625], [2.796457, 5.592961, 2.006062], [2.796457, 5.592961, 10.030312], [2.796457, 5.592961, 18.054562], [4.3e-05, 2.796461, 2.006062], [4.3e-05, 2.796461, 10.030312], [4.3e-05, 2.796461, 18.054562], [2.796543, 3.9e-05, 6.018187], [2.796543, 3.9e-05, 14.042437], [5.592957, 2.796539, 6.018187], [5.592957, 2.796539, 14.042437], [5.592957, 2.796539, 22.066687], [1.397647, 1.398846, 24.067408], [1.397647, 1.398846, 32.07323], [1.397647, 1.398846, 40.079052], [4.194147, 1.397654, 24.068878], [4.194147, 1.397654, 32.0747], [4.194147, 1.397654, 40.080522], [4.194147, 1.397654, 0.000735], [1.398853, 4.195346, 24.067408], [1.398853, 4.195346, 32.07323], [1.398853, 4.195346, 40.079052], [4.195353, 4.194154, 24.068878], [4.195353, 4.194154, 32.0747], [4.195353, 4.194154, 40.080522], [4.195353, 4.194154, 0.000735], [0.000915, 0.000107, 26.069598], [0.000915, 0.000107, 34.07542], [0.000915, 0.000107, 42.081242], [2.795585, 2.796607, 26.069598], [2.795585, 2.796607, 34.07542], [2.795585, 2.796607, 42.081242], [1.397647, 1.398846, 28.071789], [1.397647, 1.398846, 36.077611], [1.397647, 1.398846, 44.083433], [4.194147, 1.397654, 28.070319], [4.194147, 1.397654, 36.076141], [4.194147, 1.397654, 44.081963], [1.398853, 4.195346, 28.071789], [1.398853, 4.195346, 36.077611], [1.398853, 4.195346, 44.083433], [4.195353, 4.194154, 28.070319], [4.195353, 4.194154, 36.076141], [4.195353, 4.194154, 44.081963], [5.592085, 5.592893, 22.066687], [5.592085, 5.592893, 30.072509], [5.592085, 5.592893, 38.078331], [5.592085, 5.592893, 46.084153], [2.797415, 2.796393, 30.072509], [2.797415, 2.796393, 38.078331], [2.797415, 2.796393, 46.084153], [-0.0, -0.0, 24.068143], [-0.0, -0.0, 32.073965], [-0.0, -0.0, 40.079787], [2.7965, 2.7965, 24.068143], [2.7965, 2.7965, 32.073965], [2.7965, 2.7965, 40.079787], [2.7965, 2.7965, 0.0], [-0.0, -0.0, 28.071054], [-0.0, -0.0, 36.076876], [-0.0, -0.0, 44.082698], [2.7965, 2.7965, 28.071054], [2.7965, 2.7965, 36.076876], [2.7965, 2.7965, 44.082698], [2.796553, 5.592997, 26.069598], [2.796553, 5.592997, 34.07542], [2.796553, 5.592997, 42.081242], [5.592947, 2.796497, 26.069598], [5.592947, 2.796497, 34.07542], [5.592947, 2.796497, 42.081242], [2.796447, 3e-06, 22.066687], [2.796447, 3e-06, 30.072509], [2.796447, 3e-06, 38.078331], [2.796447, 3e-06, 46.084153], [5.3e-05, 2.796503, 30.072509], [5.3e-05, 2.796503, 38.078331], [5.3e-05, 2.796503, 46.084153]]}, "structure_after_relaxing_A": {"symbols": ["O", "O", "O", "O", "O", "O", "O", "O", "O", "O", "O", "O", "O", "O", "O", "O", "O", "O", "O", "O", "O", "O", "O", "O", "O", "O", "O", "O", "O", "O", "O", "O", "O", "Nb", "Nb", "Nb", "Nb", "Nb", "Nb", "Nb", "Nb", "Nb", "Nb", "Nb", "K", "K", "K", "K", "K", "K", "K", "K", "K", "K", "K", "O", "O", "O", "O", "O", "O", "O", "O", "O", "O", "O", "O", "O", "O", "O", "O", "O", "O", "O", "O", "O", "O", "O", "O", "O", "O", "O", "O", "O", "O", "O", "O", "O", "O", "O", "O", "O", "O", "O", "Ta", "Ta", "Ta", "Ta", "Ta", "Ta", "Ta", "Ta", "Ta", "Ta", "Ta", "Ta", "Ta", "K", "K", "K", "K", "K", "K", "K", "K", "K", "K", "K", "K", "K"], "cell": [[5.593, 0.0, 0.0], [0.0, 5.593, 0.0], [0.0, 0.0, 48.085609]], "positions": [[1.398514, 1.399283, 48.087488], [1.397485, 1.399005, 8.02342], [1.397879, 1.398379, 16.047747], [4.193985, 1.397495, 8.02508], [4.19441, 1.397734, 16.048604], [1.399218, 4.194598, 48.087467], [1.399015, 4.195505, 8.02342], [1.398574, 4.194889, 16.047751], [4.195515, 4.193995, 8.02508], [4.195047, 4.19422, 16.048603], [0.000501, 5.3e-05, 2.006949], [0.000961, 0.000117, 10.030312], [0.000451, -0.00034, 18.054931], [2.795979, 2.796536, 2.003398], [2.795539, 2.796617, 10.030312], [2.795865, 2.796153, 18.054933], [1.397949, 1.398657, 4.013778], [1.397485, 1.399005, 12.037205], [1.39778, 1.398256, 20.059311], [4.194303, 1.398017, 4.013101], [4.193985, 1.397495, 12.035545], [4.194265, 1.397605, 20.058699], [1.398622, 4.195014, 4.013779], [1.399015, 4.195505, 12.037205], [1.398438, 4.194765, 20.059345], [4.194947, 4.194361, 4.013103], [4.195515, 4.193995, 12.035545], [4.194941, 4.194104, 20.058713], [5.592245, 5.592999, 6.018703], [5.592039, 5.592883, 14.042437], [2.797138, 2.796498, 6.01738], [2.797461, 2.796383, 14.042437], [2.796815, 2.796242, 22.06777], [3.1e-05, 7.8e-05, 0.00127], [0.0, 0.0, 8.02425], [-3.4e-05, -0.000209, 16.048446], [2.7965, 2.7965, 8.02425], [2.796477, 2.796291, 16.048448], [-5.2e-05, 6e-06, 4.012618], [0.0, 0.0, 12.036375], [-0.000147, -0.00031, 20.060869], [2.796456, 2.796505, 4.010726], [2.7965, 2.7965, 12.036375], [2.796351, 2.796186, 20.060868], [2.796542, 5.592977, 2.009822], [2.796457, 5.592961, 10.030312], [2.796459, 5.592658, 18.053608], [-4.3e-05, 2.796484, 2.009826], [4.3e-05, 2.796461, 10.030312], [-0.000127, 2.796165, 18.05361], [2.796457, 6e-05, 6.018686], [2.796543, 3.9e-05, 14.042437], [5.592971, 2.79656, 6.018683], [5.592957, 2.796539, 14.042437], [5.592881, 2.7963, 22.060646], [1.397815, 1.398389, 24.066677], [1.397647, 1.398846, 32.07323], [1.397985, 1.398649, 40.079512], [4.194303, 1.397735, 24.067415], [4.194147, 1.397654, 32.0747], [4.19445, 1.398022, 40.080411], [4.193874, 1.398619, 0.00251], [1.398454, 4.194882, 24.066665], [1.398853, 4.195346, 32.07323], [1.39866, 4.195071, 40.079503], [4.194973, 4.194241, 24.067399], [4.195353, 4.194154, 32.0747], [4.195036, 4.194449, 40.080412], [4.194518, 4.193935, 0.002492], [0.000505, -9.9e-05, 26.070167], [0.000915, 0.000107, 34.07542], [0.00064, 4.8e-05, 42.080087], [2.795978, 2.796421, 26.070172], [2.795585, 2.796607, 34.07542], [2.796051, 2.796567, 42.081772], [1.397934, 1.398577, 28.071392], [1.397647, 1.398846, 36.077611], [1.398095, 1.398711, 44.083986], [4.194455, 1.397944, 28.070621], [4.194147, 1.397654, 36.076141], [4.194456, 1.398058, 44.083268], [1.398597, 4.195079, 28.071364], [1.398853, 4.195346, 36.077611], [1.398728, 4.195081, 44.083991], [4.195075, 4.194443, 28.070648], [4.195353, 4.194154, 36.076141], [4.195119, 4.194452, 44.083272], [5.59234, 5.592771, 22.067774], [5.592325, 5.59304, 30.072748], [5.592085, 5.592893, 38.078331], [5.592588, 5.593057, 46.081547], [2.797128, 2.796547, 30.072751], [2.797415, 2.796393, 38.078331], [2.79706, 2.796582, 46.085099], [-0.00011, -0.00018, 24.068564], [0.0, 0.0, 32.073965], [2.1e-05, 2.5e-05, 40.079245], [2.796388, 2.796318, 24.068567], [2.7965, 2.7965, 32.073965], [2.796542, 2.796526, 40.079859], [2.796532, 2.79658, 0.001065], [1.1e-05, 0.0, 28.07124], [0.0, 0.0, 36.076876], [0.000107, 8.2e-05, 44.08103], [2.796517, 2.7965, 28.071244], [2.7965, 2.7965, 36.076876], [2.796605, 2.796585, 44.083258], [2.796531, 5.592881, 26.06888], [2.796553, 5.592997, 34.07542], [2.796636, 5.593031, 42.081673], [5.592907, 2.796377, 26.068882], [5.592947, 2.796497, 34.07542], [5.593026, 2.796525, 42.081674], [2.796273, -0.000216, 22.060648], [2.796461, 5e-05, 30.07238], [2.796447, 3e-06, 38.078331], [2.796485, 9.7e-05, 46.087984], [1.9e-05, 2.796547, 30.07238], [5.3e-05, 2.796503, 38.078331], [0.000132, 2.796582, 46.08798]]}}, "run_times": ["r²SCAN relaxation of a strained layer in the DFT code, 4 runs (20 atoms): 16 to 40 s each on 16 vCPUs (AMD EPYC, Intel Xeon).", "r²SCAN bands and permittivity of a strained layer in the DFT code, 2 runs (20 atoms): 43 to 45 s each on 16 vCPUs (AMD EPYC).", "r²SCAN, HSE06, dielectric-dependent hybrid and spin–orbit levels of a strained layer in the DFT code, 2 runs (20 atoms): 82 to 113 s each on 16 vCPUs (AMD EPYC).", "r²SCAN relaxation of the superlattice (120 atoms): 157 s on 16 vCPUs (Intel Xeon)."]}